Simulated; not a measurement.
{"formula": "V3Ni4Pt4", "space_group": "Immm", "property": "Bader charges", "method": {"name": "r²SCAN, with Bader's analysis of the density", "program": "our DFT code", "known_error": "In our tests on over 100 crystals, our DFT code's and VASP's mean charges of an element differed by 0.01 e in the median, and by about 0.3 e at most, in perchlorates, where our DFT code's match a calculation with all the electrons."}, "notes": ["Sites are numbered by element in the order of the structure's list, and are given only where an element's atoms differ by 0.05 e or more.", "A Bader charge is not an oxidation state: in a salt it's usually smaller, and in an alloy it also counts how the atoms share the space.", "Our own script averages the atoms' charges, and gives any maximum of the density on a bond between two like atoms of a non-metal or metalloid to those atoms.", "Electrons between the atoms, as in an electride, count as an atom's unless the density has a maximum there.", "The values leave out spin–orbit coupling.", "The remaining notes are on the crystal's structure and ground state.", "r²SCAN can give a metal moments that are too large, or that the real one lacks, and can choose the wrong order."], "caution": "The crystal's structure or ground state is in some doubt; see the notes after the results.", "structure": {"cell": {"a": 2.666, "b": 3.646, "c": 29.178}, "sites": [["V", "2a", 0, 0, 0], ["V", "4i", 0, 0, 0.3641], ["Ni", "4i", 0, 0, 0.0935], ["Ni", "4i", 0, 0, 0.2698], ["Pt", "4i", 0, 0, 0.1823], ["Pt", "4i", 0, 0, 0.4521]], "relaxed_in": "r²SCAN", "starting_structure": "a calculated one from the Alexandria database"}, "values": {"mean_charges_e": {"V": 1.22, "Ni": 0.01, "Pt": -0.92}, "charges_of_unlike_sites_e": {"V1": 1.26, "V2": 1.19, "Ni1": -0.15, "Ni2": 0.17}, "mean_basin_volumes_Å3": {"V": 9.2, "Ni": 11.1, "Pt": 17.5}}, "ground_state": {"method": "r²SCAN", "program": "our DFT code", "energy_above_hull_meV_per_atom": 51, "magnetic_order": "ferromagnetic", "kind_of_order_is_decided_in_this_method": false}, "notes_on_the_results": {"notes": ["The remaining notes are on the crystal's structure and ground state.", "The magnetic order is undecided, since the lowest states are too close to rank with confidence."]}, "run_times": {"this_property": ["Our DFT code, r²SCAN single point with Bader charges (11 atoms, 640 k-points, spin-polarised): 85 s on 16 vCPUs (AMD EPYC)."]}}